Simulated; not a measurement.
{"formula": "TlCeAlSe4", "space_group": "P2_1/m", "property": "Bader charges", "method": {"name": "r²SCAN+rVV10, with Bader's analysis of the density", "program": "our DFT code", "known_error": "In our tests on over 100 crystals, our DFT code's and VASP's mean charges of an element differed by 0.01 e in the median, and by about 0.3 e at most, in perchlorates, where our DFT code's match a calculation with all the electrons."}, "notes": ["Sites are numbered by element in the order of the structure's list, and are given only where an element's atoms differ by 0.05 e or more.", "A Bader charge is not an oxidation state: in a salt it's usually smaller, and in an alloy it also counts how the atoms share the space.", "Our own script averages the atoms' charges, and gives any maximum of the density on a bond between two like atoms of a non-metal or metalloid to those atoms.", "The values leave out spin–orbit coupling.", "The remaining notes are on the crystal's structure and ground state.", "r²SCAN leaves the 4f electron of trivalent Ce at the Fermi level, which can make an insulator a metal. A partly filled 4f shell has several states in r²SCAN, and a calculation can end in one that is up to 0.1 eV per atom above the lowest.", "The ground state's two gaps alone don't show whether spin–orbit coupling has inverted the bands."], "caution": "The crystal's structure or ground state is in some doubt; see the notes after the results.", "values": {"mean_charges_e": {"Tl": 0.65, "Ce": 1.86, "Al": 2.22, "Se": -1.18}, "charges_of_unlike_sites_e": {"Se1": -1.2, "Se2": -1.22, "Se3": -1.16}, "mean_basin_volumes_Å3": {"Tl": 30.7, "Ce": 19.9, "Al": 5.7, "Se": 33.9}}, "structure": {"cell": {"a": 6.76, "b": 6.745, "c": 8.899, "beta": 108.73}, "sites": [["Tl", "2e", 0.2507, 0.25, 0.4421], ["Ce", "2e", 0.2648, 0.25, 0.9428], ["Al", "2e", 0.7241, 0.25, 0.819], ["Se", "2e", 0.925, 0.25, 0.6481], ["Se", "2e", 0.9415, 0.25, 0.0877], ["Se", "4f", 0.4799, 0.5128, 0.7823]], "relaxed_in": "r²SCAN+rVV10", "starting_structure": "a calculated one from the Alexandria database"}, "ground_state": {"method": "r²SCAN+rVV10", "program": "our DFT code", "energy_above_hull_meV_per_atom": 87, "magnetic_order": "none"}, "notes_on_the_results": {"notes": ["The remaining notes are on the crystal's structure and ground state.", "In r²SCAN+rVV10, a gap as narrow as this crystal's is often half the real one, or less.", "Its Ce comes out tetravalent, with no moment, which is doubtful in a compound without N, O, F or Cl: in our tests Ce was trivalent in all 30 such compounds that had a gap and a measured structure, though most of their formulas ask for that. So the real crystal, if it exists, may have moments on Ce, and then a narrower gap or none, whatever the method's usual error."]}, "run_times": {"this_property": ["Our DFT code, r²SCAN+rVV10 single point with Bader charges (14 atoms, 96 k-points): 34 s on 16 vCPUs (Intel Xeon)."]}}